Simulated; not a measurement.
{"formula": "MnCo2As", "space_group": "Fm-3m", "property": "orbital make-up of the electronic states", "method": {"name": "r²SCAN, with Löwdin's projections of the states", "program": "our DFT code", "known_error": "In our tests on 61 crystals, our DFT code and VASP agreed within 0.05 eV on a centre and 1 point on a share nine times in ten, but another choice of orbitals often changes a share by 10 to 60% of itself, and typically moves a centre by 0.1 eV, or by 0.3 for an early metal's d and 0.7 for a metal's p."}, "notes": ["Our DFT code projects the states on free atoms' orbitals, made orthogonal by Löwdin's method, and our own script averages over energy, so counts and shares are approximate.", "A shell's centre is the mean energy of the middle 80% of its filled states, over all its element's atoms, and its marks are the means around their 10% and 90% points. Its count includes its share of the bonds, so a formally empty shell has one too.", "Energies are from the Fermi level, and states are counted down to −12 eV, or −17 for As 4s and As 4p. A shell may have gaps between its marks, so its centre is a mean and needn't be a level. Weight in a distant band can pull a mark far out, and the centre too.", "Densities of states are of both spins, and are converged to about 5%, except beside narrow peaks and in dips. Those at the Fermi level are averaged over about 0.1 eV, so beside a steep edge they take in its tail.", "The rest of the states lies in shells that aren't named, such as most elements' outer s, or in no orbital, as between the atoms. Most metals' empty p shells aren't projected on, so their neighbours' counts and shares take in part of that weight.", "The remaining notes are on the crystal's structure and ground state.", "r²SCAN puts the magnetic metals Cr, Fe and Co too low in energy beside many of their compounds, so one that has been made can seem unstable, most of all where that element is among its competing phases.", "r²SCAN can give a metal moments that are too large, or that the real one lacks, and can choose the wrong order."], "structure": {"cell": {"a": 5.736}, "sites": [["Mn", "4a", 0, 0, 0], ["Co", "8c", 0.25, 0.25, 0.25], ["As", "4b", 0.5, 0.5, 0.5]], "relaxed_in": "r²SCAN", "starting_structure": "a calculated one from the Alexandria database"}, "values": {"filled_shells": {"Mn 3d": {"electrons_per_atom": 5.7, "centre_eV": -2.65, "lower_mark_eV": -4.9, "upper_mark_eV": -1.2}, "Co 3d": {"electrons_per_atom": 7.9, "centre_eV": -2.33, "lower_mark_eV": -4.6, "upper_mark_eV": -1.1}, "As 4s": {"electrons_per_atom": 1.6, "centre_eV": -13.01, "lower_mark_eV": -13.9, "upper_mark_eV": -7.6}, "As 4p": {"electrons_per_atom": 3.9, "centre_eV": -5.78, "lower_mark_eV": -7.7, "upper_mark_eV": -2.4}}, "states_at_the_fermi_level_per_eV_per_atom": 0.28, "mean_states_per_eV_per_atom_in_ranges_from_the_fermi_level": {"−1.5 to 0 eV": 0.89, "−0.3 to 0 eV": 0.29, "0 to 0.3 eV": 0.23, "0 to 1.5 eV": 0.49}, "shares_at_the_fermi_level_percent": {"Co 3d": 44, "Mn 3d": 19, "As 4p": 16, "As 4s": 9, "the rest": 12}, "states_at_the_fermi_level_per_eV_per_atom_of_its_element": {"Mn 3d": 0.22, "Co 3d": 0.25, "As 4s": 0.1, "As 4p": 0.18}}, "ground_state": {"method": "r²SCAN", "program": "our DFT code", "energy_above_hull_meV_per_atom": 60, "magnetic_order": "ferromagnetic"}, "notes_on_the_results": {"notes": ["Within 1.5 eV of the Fermi level the density of states, per eV and atom and averaged over about 0.1 eV, is highest (2.68) at the lower end of that range. Within 1.5 eV of the Fermi level it is lowest (0.16) at +0.35 eV."]}, "run_times": {"this_property": ["Our DFT code, r²SCAN single point with density of states (4 atoms, 11×11×11 k-mesh, 20×20×20 k-mesh for the density of states, spin-polarised): 34 s on 4 vCPUs (AMD EPYC)."]}}